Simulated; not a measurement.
{"formula": "AlN", "space_group": "R3m", "property": "elastic stiffness", "method": {"name": "r²SCAN, from the stresses under strains of about 1% with the atoms relaxed, at 0 K", "program": "dft", "known_error": "In our tests of r²SCAN on semiconductors and insulators without moments, the bulk modulus was typically 6% from the measured one (167 crystals), and the shear modulus 4%, mostly too high (57)."}, "notes": ["The constants are the independent ones, in Voigt's notation, with x along a and y in the plane of a and b.", "The first three moduli are a polycrystal's, as Hill's means of Reuss's and Voigt's bounds, and they give the sound speeds and the Debye temperature. The hydrostatic bulk modulus is a single crystal's, in the limit of zero pressure. The minimum conductivity is Cahill's estimate of what vibrations alone would carry in the same solid fully disordered, at high temperature, and isn't the crystal's.", "An elastically stable crystal can still have unstable vibrations.", "The remaining notes are on the crystal's structure and ground state.", "The gap in r²SCAN is typically 20 to 30% too narrow, by our tests."], "caution": "The crystal's structure or ground state is in some doubt; see the notes after the results.", "values": {"bulk_modulus_GPa": 210, "shear_modulus_GPa": 133, "young_modulus_GPa": 329, "poisson_ratio": 0.24, "elastically_stable": true, "elastic_constants_GPa": {"C11": 406, "C12": 144, "C13": 88.0, "C33": 443, "C44": 117, "C14": 11.9}, "density_g_per_cm3": 3.26, "hydrostatic_bulk_modulus_GPa": 210, "bulk_modulus_bounds_GPa": [210, 210], "shear_modulus_bounds_GPa": [131, 135], "universal_anisotropy_index": 0.17, "bulk_over_shear_modulus": 1.58, "young_moduli_along_x_y_z_GPa": [345, 345, 414], "linear_compressibilities_along_x_y_z_per_TPa": [1.56, 1.56, 1.64], "longitudinal_sound_speed_km_per_s": 10.9, "transverse_sound_speed_km_per_s": 6.38, "mean_sound_speed_km_per_s": 7.07, "debye_temperature_K": 964, "minimum_lattice_thermal_conductivity_W_per_m_K": 2.8}, "measured": ["Measured on AlN (P63mc): Debye temperature 966 K (single crystal, from elastic constants, average of measured single-crystal elastic constants).", "Measured on AlN (wurtzite, P63mc): Debye temperature 1150 K.", "Measured on AlN (hexagonal, P63mc): Debye temperature 903 K (from elastic constants, from single-crystal elastic constants).", "Measured on AlN (P63mc): Poisson's ratio 0.25 (ceramic, 298 K).", "Measured on AlN (P63mc): Poisson's ratio 0.25 (ceramic, hot-pressed).", "Measured on AlN (hexagonal, P63mc): Poisson's ratio 0.25 (ceramic).", "Measured on AlN (phase not stated): Young's modulus 320 GPa (ceramic, density 3.0 g/cm3).", "Measured on AlN (hexagonal, P63mc): Young's modulus 310 GPa.", "Measured on AlN (phase not stated): Young's modulus 300 GPa (ceramic, solid-phase sintered).", "Measured on AlN (P63mc): bulk modulus 201 GPa (ceramic, hot pressed, 1% porosity).", "Measured on AlN (P63mc): bulk modulus 201 GPa.", "Measured on AlN (P63mc): bulk modulus 200 GPa (polycrystal, ultrasonic).", "Measured on AlN (hexagonal, P63mc): density 3.28 g/cm³.", "Measured on AlN (wurtzite, P63mc): density 3.26 g/cm³ (300 K).", "Measured on AlN (P63mc): density 3.23 g/cm³ (298 K).", "Measured on AlN (P63mc): longitudinal speed of sound 11 km/s.", "Measured on AlN (P63mc): longitudinal speed of sound 10.92 km/s (single crystal, average of measured single-crystal elastic constants).", "Measured on AlN (P63mc): longitudinal speed of sound 10400 m/s (single crystal, thickness extensional mode).", "Measured on AlN (P63mc): mean speed of sound 7.092 km/s (single crystal, average of measured single-crystal elastic constants).", "Measured on AlN (P63mc): shear modulus 127 GPa (ceramic).", "Measured on AlN (P63mc): shear modulus 131 GPa (ceramic, average over several tests, plate impact tests).", "Measured on AlN (P63mc): shear modulus 137 GPa (ceramic, 298 K, hot-pressed).", "Measured on AlN (wurtzite, P63mc): transverse speed of sound 6333 m/s.", "Measured on AlN (P63mc): transverse speed of sound 6280 m/s (ceramic)."], "structure": {"cell": {"a": 3.096, "c": 37.681}, "sites": [["Al", "3a", 0, 0, 0], ["Al", "3a", 0, 0, 0.1332], ["Al", "3a", 0, 0, 0.2664], ["Al", "3a", 0, 0, 0.5329], ["Al", "3a", 0, 0, 0.733], ["N", "3a", 0, 0, 0.0828], ["N", "3a", 0, 0, 0.216], ["N", "3a", 0, 0, 0.4828], ["N", "3a", 0, 0, 0.6829], ["N", "3a", 0, 0, 0.9496]], "relaxed_in": "r²SCAN", "starting_structure": "a calculated one from the Open Quantum Materials Database"}, "ground_state": {"method": "r²SCAN", "program": "dft", "energy_above_hull_meV_per_atom": 16, "magnetic_order": "none"}, "notes_on_the_results": {"notes": ["The remaining notes are on the crystal's structure and ground state.", "The crystal lies 16 meV per atom above another structure of this formula, a measured one (COD 9008860) in space group P6_3mc."]}, "run_times": {"this_property": ["r²SCAN relaxation in a fixed cell for the elastic constants, 4 runs (10 atoms, 200 k-points, 4 steps): 8 to 11 s each on 16 vCPUs (AMD EPYC), summing to 38 s."]}}